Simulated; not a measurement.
{"formula": "Sr3Zn9Al2", "space_group": "Immm", "property": "optical response and colour of a metal", "method": {"name": "r²SCAN", "program": "dft", "known_error": "In our tests on 21 metals, its reflectance near 633 nm missed the measured one by 4 percentage points in the median, but by 19 to 28 in copper, TiN and AuAl₂, and in an earlier test by 38 in VN."}, "notes": ["The spectrum is that of independent particles, without local fields or spin–orbit coupling. The free electrons' damping isn't calculated, but taken as 0.1 eV. The transitions between bands are smeared by 0.1 eV, and their lifetimes, which would smooth peaks and dips, are left out.", "A reflectance is a flat surface's at normal incidence, and the colour is that of its mirror reflection in daylight. They and ε are means over polarisations. The film is free-standing and has that mean ε, and the sunlight is AM1.5G. The sphere is far smaller than the wavelength, and a value for a range is a mean over photon energy.", "The lowest plasmon is taken as the first energy at which ε₁ rises through zero with an ε₂ under 2, or under 5 if that zero is sharp. The strongest peak of energy loss can lie far higher. Over 8 eV ε₁ often grazes zero, so the plasmon can be many eV wide, and another zero could have counted. Its energy hasn't been tested against measurement."], "structure": {"cell": {"a": 4.344, "b": 9.862, "c": 13.161}, "sites": [["Sr", "2a", 0, 0, 0], ["Sr", "4i", 0, 0, 0.2953], ["Zn", "2d", 0.5, 0, 0.5], ["Zn", "8l", 0, 0.2846, 0.1249], ["Zn", "8l", 0, 0.3467, 0.3339], ["Al", "4h", 0, 0.1946, 0.5]], "relaxed_in": "r²SCAN", "starting_structure": "a calculated one from the Alexandria database"}, "values": {"unscreened_plasma_energy_of_free_electrons_eV": 4.08, "least_unscreened_plasma_energy_over_polarisations_eV": 3.35, "polarisation_of_plasmon_and_onset": "along a", "lowest_plasmon_eV": 11.53, "interband_onset_eV": null, "reflectance_percent": {"450 nm": 66, "550 nm": 65, "633 nm": 67, "650 nm": 67}, "permittivity_at_633_nm": {"ε1": -11, "ε2": 22}, "interband_ε2": {"0.5 eV": 87, "0.75 eV": 75, "1 eV": 55, "1.25 eV": 35, "1.5 eV": 30, "2 eV": 21, "3 eV": 10, "5 eV": 4.1}, "plasmonic_quality_−ε1/ε2_at_633_nm": 0.53, "colour_CIELAB": {"L*": 85, "a*": 1, "b*": 0, "C*": 1}, "sunlight_absorbed_by_an_opaque_piece_percent": 31, "daylight_through_a_10_nm_film_percent": 21, "width_of_hyperbolic_range_eV": 0.0, "absorption_of_a_small_sphere_in_water_um2_per_um3": {"400 to 700 nm": 15, "700 to 1350 nm": 3.8}, "mean_interband_ε2_from_800_to_2500_nm": 54}, "ground_state": {"method": "r²SCAN", "program": "dft", "energy_above_hull_meV_per_atom": 57, "magnetic_order": "none"}, "notes_on_the_results": {"notes": ["The free electrons' plasma energy is 4.08 eV (5.0 along a, 3.4 along b and 3.7 along c). The plasmon is given for light polarised along a, where the crystal conducts best. With the transitions between bands, the lowest plasmon lies at 11.53 eV, where that polarisation's ε₁ rises through zero and ε₂, with the free electrons' part, is 0.59.", "For light polarised along a, the ε₂ of the transitions between bands is already over 1 at 0.3 eV, the lowest energy that is looked at, so no onset is given. A clear window, in which it stays under 1 just above the plasmon, is looked for only where the plasmon lies under 5 eV.", "At 633 nm, depending on the polarisation, it reflects 68% along a, 69% along b and 64% along c, a contrast of 6 points by the unrounded values.", "The absorption of a small sphere of it in water has no strong, clear peak between 0.5 and 5 eV, but rises to 132 μm² per μm³ by 5 eV. The sphere's plasmon needs ε₁ near −3.5 and a small ε₂.", "From 0.42 eV to 0.67 eV, ε₁ is negative for one polarisation and positive for another. But to count as hyperbolic it has to be larger in size than ε₂ in both, and no such range is 0.05 eV wide. Within that stretch it comes nearest at 0.53 eV, where ε is −56 + 86i along a, 13 + 102i along b and −22 + 101i along c."]}, "run_times": {"this_property": ["r²SCAN single point with independent-particle optics (14 atoms, 288 k-points, 144-point k-mesh for the optics, 170 bands, k·p interpolation between the k-points): 52 s on 16 vCPUs (AMD EPYC)."]}}